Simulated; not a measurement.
{"step": "SiIOC(CH3)(CHC(CH3)(O))* → acac* + SiI*", "abbreviations": {"acac": "acetylacetonate, C5H7O2"}, "face": "NiSi(111)", "about": "Part of a network of reactions for the thermal atomic layer deposition of NiSi on itself. The slab was cut from the crystal at rev-vdW-DF2's lattice (a = 5.156, b = 3.364, c = 5.600 Å), and is 8.2 Å thick, with its lowest 57% of atoms held and Ni and Si outermost. In rev-vdW-DF2 it had the lowest surface energy, by only 1 to 3%, of 39 endings of 9 low-index faces that aren't polar, each in its smallest cell, at chemical potentials midway between those of the film's equilibria with its two neighbouring solids. In rev-vdW-DF2's tests of this slab with Cl, CO and an adatom, a finer k-mesh than the energies' moved an energy of adsorption by up to 0.01 eV (0.8%), a wider cell (where the site was the same) by 0.009 eV (0.7%), and more held layers by 0.03 eV (2.3%), where the percentages are of those energies' mean size.", "method": "Plane-wave PAW DFT in our DFT code. rev-vdW-DF2 made the structures and vibrations, from starts that learned potentials proposed, and r²SCAN+rVV10, optB88-vdW and RPBE are single points on those structures. optB88-vdW is close kin to rev-vdW-DF2, so their agreement shows little, and RPBE has no dispersion, so it binds large fragments too weakly. A star marks what is adsorbed. Each fragment is alone in its cell on a clean face, where a film that grows is crowded and rough. Energies are electronic, with no zero-point energy unless they say so. The slab is Ni42Si48, with its lowest 51 atoms held, in a cell of 1.16 nm² by 25 Å, with a dipole correction. Its k-mesh is 2×2 shifted for structures and 3×3 shifted for energies, which are extrapolated from a Gaussian smearing of 0.2 eV. Each energy had a search for lower electronic states. rev-vdW-DF2's also tested for a magnet, and the other methods have spin only where it found one. Wavenumbers are with the slab held still, so by the reduced mass the stretch of a bond to one of its atoms is too low, by up to about half where that atom is much the lighter. Reactants and products are each at their lowest found, and apart, from runs that aren't among those timed here. Atoms count as bonded within 1.22 times the sum of their covalent radii plus 0.1 Å, and hollows of different stacking aren't told apart.", "search": "The learned potential PET-MAD began 18 scans and 40 guesses with the bonds half made, and refined the lowest, which it also tried at 24 other places. Another learned potential climbed from 32 copies of the lowest tops. DFT tried 3 of the lowest paths, and a lower one may exist. Moves between sites and conformers are taken to be faster than the step. One calculator jumped between all these structures, which is the likely cause of any warning on its trajectory's energy.", "known_errors": ["Against 15 barriers of small molecules on Ru, Rh, Ir and NiAl, derived from measurements (three are those of functionals that match molecular beams, one of them RPBE), the mean absolute error was 0.41 eV (46% of the mean size) in rev-vdW-DF2, 0.50 (55%) in r²SCAN+rVV10, 0.35 (39%) in optB88-vdW and 0.16 (18%) in RPBE. On average rev-vdW-DF2 put the 7 from the gas 0.56 eV (77%) too low, the 5 splittings on the surface 0.29 eV (31%) too low and the 3 recombinations 0.28 eV (22%) too high. In rev-vdW-DF2, 29 differences between them of over 0.2 eV (0.87 on average) were 58% off, and 86% had the right sign. So rev-vdW-DF2 missed our pass mark (0.2 eV and 25%, with differences under 50% off and 85% right in sign). RPBE met it. Trends between faces are barely tested. No measured case had a halogen, a precursor or a large ligand, or was on Mo or a silicide.", "A random 162 steps were searched again on PET-MAD alone, about three times as hard and from another seed. In rev-vdW-DF2 its top was over 0.1 eV lower (about 14% of a typical barrier) in 24, and that much higher in 11. Only 10 of the lower ones were converged saddles that lead to the products, and those were at most 0.5 eV lower.", "As a test of the program alone, VASP made r²SCAN+rVV10 single points on the same structures for 1099 steps of smaller fragments without spin. Its barriers differed from our DFT code's by a mean 0.004 eV (0.6% of their mean size), and by at most 0.03."], "outcome": "The top is a saddle that was converged on DFT's forces, with a negative curvature along its mode. DFT relaxations from its two sides gave the structures before and after it. Those could stop at 0.05 eV/Å, so either may be a shelf and no true minimum.", "top_above_the_reactants_eV": {"r²SCAN+rVV10": 0.62, "optB88-vdW": 0.56, "RPBE": 0.35}, "reaction_energy_eV": {"rev-vdW-DF2": -0.64, "r²SCAN+rVV10": -0.76, "RPBE": -0.8, "signs": "agree"}, "rates": {"about": "By transition-state theory, at kT/h over the highest in free energy of the top and the two sides, with no tunnelling, diffusion or count of equivalent paths. Where two fragments meet, a constant is per site, and is to be multiplied by both coverages. The adsorbate's atoms vibrate harmonically on a rigid slab, with imaginary modes and those under 50 cm⁻¹ raised to that, which understates the entropy of what is loosely bound.", "°C": [200, 300, 400], "forward": {"rev-vdW-DF2_zero_point_change_to_the_top_eV": -0.02, "rev-vdW-DF2_prefactor_over_the_top_at_300_°C_per_s": "7.1e+13", "log10_rate_constant_per_s": {"rev-vdW-DF2": [8.4, 9.4, 10.1], "r²SCAN+rVV10": [7.4, 8.6, 9.4], "optB88-vdW": [8.0, 9.1, 9.9], "RPBE": [10.3, 11.0, 11.5], "range": [2.9, 2.4, 2.1], "range_without_RPBE": [1.0, 0.8, 0.7]}}, "backward": {"rev-vdW-DF2_zero_point_change_to_the_top_eV": -0.03, "rev-vdW-DF2_prefactor_over_the_top_at_300_°C_per_s": "8.9e+12", "log10_rate_constant_per_s": {"rev-vdW-DF2": [0.8, 3.0, 4.5], "r²SCAN+rVV10": [-1.4, 1.1, 2.9], "optB88-vdW": [1.6, 3.6, 5.0], "RPBE": [1.0, 3.1, 4.6], "range": [3.0, 2.5, 2.1], "range_without_RPBE": [3.0, 2.5, 2.1]}}}, "in_rev-vdW-DF2": {"apart": {"SiIOC(CH3)(CHC(CH3)(O))*": "C to 1 Si (×3); O to 1 Si; Si to 2 Si", "acac*": "O to 1 Si (×2); C to 1 Si", "SiI*": "Si to 2 Ni and 3 Si"}, "along_the_path": {"before": {"eV_against_the_top_on_the_structures_mesh": -0.12, "parting_O14–Si15_Å": 1.86, "bonded": "C to 1 Si (×2); O to 1 Si; Si to 1 Ni and 3 Si"}, "top": {"eV_against_the_top_on_the_structures_mesh": 0.0, "parting_O14–Si15_Å": 2.49, "bonded": "C to 1 Si (×2); O to 1 Si; Si to 1 Ni and 3 Si"}, "after": {"eV_against_the_top_on_the_structures_mesh": -0.03, "parting_O14–Si15_Å": 3.13, "bonded": "C to 1 Si (×2); O to 1 Si; Si to 1 Ni and 3 Si"}}, "at_the_top": {"bonds_to_the_slab_Å": {"C5–Si(s)": [2.01], "O6–Si(s)": [1.68], "C7–Si(s)": [2.0], "Si15–Si(s)": [2.38, 2.47, 2.54], "Si15–Ni(s)": [2.49]}, "own_bonds_Å": {"C1–C5": 1.52, "C5–O6": 1.45, "C5–C7": 1.56, "C7–C9": 1.47, "C9–C10": 1.5, "C9–O14": 1.25, "Si15–I16": 2.55}, "bader_charge_e": -1.93, "bader_charges_e": {"C1": 0.03, "C5": -0.05, "O6": -1.3, "C7": -0.55, "C9": 0.88, "C10": -0.02, "O14": -1.15, "Si15": 0.45, "I16": -0.42}, "work_function_eV": {"clean": 4.92, "with_it": 4.71}, "d_band_centre_of_the_bonded_atoms_when_clean_eV": -2.02, "largest_move_of_a_slab_atom_Å": 0.35, "wavenumbers_cm-1": "32i 25 43 73 84 116 135 157 177 204 235 242 255 265 286 312 361 412 478 505 590 617 659 811 846 911 968 983 1008 1050 1070 1107 1182 1299 1333 1347 1403 1414 1423 1428 1555 2926 2927 2929 2981 2999 3025 3049", "structure_Å": "C1 0.00 0.00 2.72; H2 -0.24 1.07 2.62; H3 -0.94 -0.56 2.81; H4 0.60 -0.14 3.63; C5 0.78 -0.47 1.50; O6 2.01 0.29 1.44; C7 1.23 -1.96 1.59; H8 2.25 -1.95 2.00; C9 0.44 -2.97 2.32; C10 1.20 -3.84 3.28; H11 0.61 -4.71 3.58; H12 2.16 -4.15 2.85; H13 1.44 -3.24 4.18; O14 -0.78 -3.13 2.11; Si15 -1.20 -5.33 1.02; I16 -2.12 -6.05 3.29; Si(s) -0.26 -0.21 -0.20; Si(s) 2.82 0.33 -0.03; Si(s) 1.49 -2.61 -0.28; Si(s) -1.55 -3.34 -0.52; Si(s) -2.00 -7.14 -0.30; Ni(s) -3.36 -5.05 -0.19; Si(s) 1.01 -5.93 0.10"}}, "run_times": ["a search for a fragment's poses with the learned potential PET-MAD (106 atoms): 988 s on 16 vCPUs (AMD EPYC).", "a search for a step's saddles with the learned potential PET-MAD (106 atoms): 2,320 s on 16 vCPUs (Intel Xeon).", "rev-vdW-DF2 search for a saddle and its ends in our DFT code, with the learned potential PET-MAD choosing the steps, 2 runs (106 atoms): 453 to 3,408 s each on 16 vCPUs (AMD EPYC, Intel Xeon).", "rev-vdW-DF2 relaxation of a slab in our DFT code (90 atoms): 40 s on 16 vCPUs (AMD EPYC).", "rev-vdW-DF2 single point on a slab in our DFT code, with a search for lower electronic states, 3 runs (90 to 106 atoms): 27 to 348 s each on 16 vCPUs (AMD EPYC, Intel Xeon).", "r²SCAN+rVV10 single point on a slab in our DFT code, with a search for lower electronic states, 2 runs (90 to 106 atoms): 119 to 126 s each on 16 vCPUs (AMD EPYC).", "optB88-vdW single point on a slab in our DFT code, with a search for lower electronic states, 2 runs (90 to 106 atoms): 44 to 170 s each on 16 vCPUs (AMD EPYC, Intel Xeon).", "RPBE single point on a slab in our DFT code, with a search for lower electronic states, 2 runs (90 to 106 atoms): 29 to 120 s each on 16 vCPUs (AMD EPYC, Intel Xeon).", "searches for saddles and their ends with a learned potential, and not DFT (106 atoms): 41 s on one shared H100.", "rev-vdW-DF2 force constants of an adsorbate by finite differences in our DFT code, 3 runs (106 atoms): 565 to 1,300 s each on 16 vCPUs (AMD EPYC, Intel Xeon)."]}